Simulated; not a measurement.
{"formula": "Ta5Sb", "space_group": "Cmmm", "property": "electric field gradients and quadrupole couplings", "method": {"name": "r²SCAN", "program": "dft", "known_error": "In our tests on 74 crystals, 83 quadrupole couplings of various elements lay typically 10% from the measured ones, and within 25% four times in five, though small ones can be far off."}, "notes": ["The gradients are for atoms at rest. Vzz is the tensor's principal value of largest size. A coupling is the size of eQVzz/h, for the isotope's tabulated quadrupole moment Q (Stone, IAEA, INDC(NDS)-0833, 2021). A site's number counts its element's sites in the structure's order.", "Spin–orbit coupling is left out, which can move the gradients at and beside Ta and Sb. In our tests it moved some heavy elements' by next to nothing, and Bi's in Bi₂Se₃ by over half."], "caution": "Some of these results are doubtful; see the notes after them.", "values": {"sites": {"Ta1": {"Vzz_1e21_V_per_m2": -33.5, "asymmetry": 0.11, "isotope": "181Ta", "quadrupole_coupling_size_MHz": 2570, "highest_NQR_line_MHz": 550}, "Ta2": {"Vzz_1e21_V_per_m2": -25.0, "asymmetry": 0.02, "isotope": "181Ta", "quadrupole_coupling_size_MHz": 1915, "highest_NQR_line_MHz": 410}, "Ta3": {"Vzz_1e21_V_per_m2": -11.3, "asymmetry": 0.08, "isotope": "181Ta", "quadrupole_coupling_size_MHz": 866, "highest_NQR_line_MHz": 186}, "Sb": {"Vzz_1e21_V_per_m2": -5.11, "asymmetry": 0.29, "Vzz_axis": "along c", "isotope": "121Sb", "quadrupole_coupling_size_MHz": 67.1, "highest_NQR_line_MHz": 19.8}}}, "structure": {"cell": {"a": 4.585, "b": 13.615, "c": 3.537}, "sites": [["Ta", "2a", 0, 0, 0], ["Ta", "4i", 0, 0.3288, 0], ["Ta", "4j", 0, 0.1626, 0.5], ["Sb", "2c", 0.5, 0, 0.5]], "relaxed_in": "r²SCAN", "starting_structure": "a calculated one from the Alexandria database"}, "ground_state": {"method": "r²SCAN", "program": "dft", "energy_above_hull_meV_per_atom": 71, "magnetic_order": "none"}, "notes_on_the_results": {"notes": ["By Löwdin's projections, Sb's p orbital along the axis of Vzz holds 1.18 electrons, and the two across it 1.20 each on average. These counts move charge from anions to cations, so they compare only between sites with like neighbours, and to about 0.03 electron. In our tests an imbalance of under 0.2 electron followed the gradient poorly.", "At Ta1, Ta2 and Ta3, a coarser mesh of k-points may change the gradient by up to a quarter, or by 0.04 × 10²¹ V/m² where it is small."]}, "run_times": {"this_property": ["r²SCAN single point with electric field gradients (6 atoms, 3,600 k-points): 16 s on 16 vCPUs (AMD EPYC).", "r²SCAN single point with electric field gradients (6 atoms, 1,728 k-points): 25 s on 4 vCPUs (AMD EPYC).", "r²SCAN single point (6 atoms, 864 k-points): 19 s on 4 vCPUs (AMD EPYC).", "Together these used 7.2 vCPU-minutes."]}}